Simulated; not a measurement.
{"formula": "Ca2MgPd3Sn4", "space_group": "P-4m2", "property": "Mössbauer parameters", "of": {"nucleus": "119Sn"}, "method": {"name": "r²SCAN", "program": "dft", "known_error": "In our tests its isomer shifts missed 27 measured ones by 0.12 mm/s on average, and its splittings were typically a quarter off, and too large for tin(II)."}, "notes": ["The parameters are for atoms at rest. Velocities are for the γ ray of 23.87 keV. The splitting has the sign of eQVzz, for the excited level's tabulated quadrupole moment Q of −132 mb (Stone, IAEA, INDC(NDS)-0833, 2021). A site's number counts its element's sites in the structure's order.", "The isomer shift is against CaSnO₃ or SnO₂, from the density at the nucleus by a straight line that is fitted to the measured shifts of 27 sites. How well it ranks similar crystals hasn't been tested.", "Spin–orbit coupling is left out, which can move the gradients at and beside Sn. In our tests it moved some heavy elements' by next to nothing, and Bi's in Bi₂Se₃ by over half."], "structure": {"cell": {"a": 4.437, "c": 11.645}, "sites": [["Ca", "2g", 0, 0.5, 0.2532], ["Mg", "1a", 0, 0, 0], ["Pd", "1b", 0.5, 0.5, 0], ["Pd", "2g", 0, 0.5, 0.6306], ["Sn", "1c", 0.5, 0.5, 0.5], ["Sn", "1d", 0, 0, 0.5], ["Sn", "2g", 0, 0.5, 0.8554]], "relaxed_in": "r²SCAN", "starting_structure": "a calculated one from the Alexandria database"}, "values": {"sites": {"Sn1": {"isomer_shift_mm_per_s": 1.81, "quadrupole_splitting_mm_per_s": 0.78, "Vzz_1e21_V_per_m2": -9.37, "asymmetry": 0, "Vzz_axis": "along c"}, "Sn2": {"isomer_shift_mm_per_s": 1.8, "quadrupole_splitting_mm_per_s": 0.81, "Vzz_1e21_V_per_m2": -9.72, "asymmetry": 0, "Vzz_axis": "along c"}, "Sn3": {"isomer_shift_mm_per_s": 1.87, "quadrupole_splitting_mm_per_s": -0.5, "Vzz_1e21_V_per_m2": 5.87, "asymmetry": 0.39, "Vzz_axis": "at right angles to c"}}, "mean_isomer_shift_mm_per_s": 1.84}, "ground_state": {"method": "r²SCAN", "program": "dft", "energy_above_hull_meV_per_atom": 81, "magnetic_order": "none"}, "notes_on_the_results": {"notes": ["By Löwdin's projections, Sn1's valence shell holds 1.39 s and 2.80 p electrons, of which the p orbital along the axis of Vzz holds 1.08 electrons, and the two across it 0.86 each on average; Sn2's valence shell holds 1.39 s and 2.80 p electrons, of which the p orbital along the axis of Vzz holds 1.08 electrons, and the two across it 0.86 each on average; Sn3's valence shell holds 1.51 s and 3.38 p electrons, of which the p orbital along the axis of Vzz holds 1.06 electrons, and the two across it 1.16 each on average. These counts move charge from anions to cations, so they compare only between sites with like neighbours, and to about 0.03 electron. In our tests such counts followed large changes of a gradient, but not always those of about 10%. In a few test crystals an s electron was worth about +3.6 mm/s of shift, and a p electron −0.4."]}, "run_times": {"this_property": ["r²SCAN single point with electric field gradients (10 atoms, 1,690 k-points): 27 s on 16 vCPUs (AMD EPYC).", "r²SCAN single point with electric field gradients (10 atoms, 784 k-points): 80 s on 4 vCPUs (Intel Xeon).", "r²SCAN single point (10 atoms, 384 k-points): 65 s on 4 vCPUs (Intel Xeon).", "Together these used 17 vCPU-minutes."]}}